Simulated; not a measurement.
{"formula": "Rb2VSe2S", "space_group": "C2/m", "property": "refractive index and optical absorption", "method": {"name": "r²SCAN+rVV10 by independent particles, moved to HSE06's gap, without excitons, local fields, phonons or spin–orbit coupling", "program": "dft", "known_error": "In our tests on 54 crystals with direct gaps over 1.2 eV, it missed the refractive index measured below the gap by 3% on average, while Abbe numbers were about a quarter too high, and absorption near the edge was often only half the measured."}, "notes": ["The onsets share the error of HSE06's gap. We have no test on such crystals, and in our tests on other compounds of early transition metals HSE06 was usually wider than the measured gap, mostly an edge of absorption, by 0.4 to 1.0 eV.", "Coordinates of k are in the reciprocal axes of the conventional cell."], "caution": "Some of these results are doubtful; see the notes after them.", "values": {"refractive_index_at_long_wavelengths": 2.15, "electronic_permittivity": 4.6, "refractive_index_at_589_nm": 2.36, "refractive_index_at_589_nm_by_polarisation": {"along b": 2.06, "at 8° from a": 2.4, "nearly perpendicular to the ab plane": 2.58}, "birefringence_at_long_wavelengths": 0.32, "birefringence_at_589_nm": 0.523, "abbe_number": null, "onset_of_direct_absorption_at_1_per_μm_eV": 2.17, "onset_above_band_gap_eV": 0.17, "onset_of_direct_absorption_at_10_per_μm_eV": 3.19, "direct_absorption_at_589_nm_per_μm": 0, "efficiency_of_an_ideal_solar_cell_0.5_μm_thick_by_direct_absorption_percent": 13.2}, "structure": {"cell": {"a": 13.627, "b": 7.042, "c": 9.842, "beta": 126.21}, "sites": [["Rb", "4i", 0.0835, 0, 0.3521], ["Rb", "4i", 0.2879, 0, 0.1796], ["V", "4i", 0.3971, 0, 0.839], ["Se", "4i", 0.2057, 0, 0.7723], ["Se", "4i", 0.3974, 0, 0.6082], ["S", "4g", 0, 0.2498, 0]], "relaxed_in": "r²SCAN+rVV10", "starting_structure": "a calculated one from the Open Quantum Materials Database"}, "ground_state": {"method": "r²SCAN+rVV10", "program": "dft", "energy_above_hull_meV_per_atom": 5, "magnetic_order": "none"}, "notes_on_the_results": {"notes": ["Every transition is moved up by 1.17 eV, which makes the least direct gap 2.16 eV, as in HSE06. The band gap in HSE06 is 2.00 eV, and without phonons nothing is absorbed between the two.", "The transition across r²SCAN+rVV10's least direct gap, at a point near k = (0, 0.43, 0), is forbidden or nearly so: its Kane energy 2|p|²/m is under 0.01 eV. The first transition at that point whose mean Kane energy is 1 eV or more lies 1.91 eV higher.", "Some polarisation reaches 1 per μm at 2.16 eV, and at 2.69 eV all of them do, a spread of 0.53 eV. The first polarisation lies nearly perpendicular to the ab plane and the last along b, 90° apart. In between, the strongest absorption falls back to 0.45 per μm, at 2.44 eV.", "Up to 9 eV, the mean ε₂, smoothed by 0.1 eV, has 5 peaks, of which the lowest in energy and the most prominent are 3.3 at 3.4 eV, 9.4 at 4.0 eV, 3.9 at 6.0 eV and 3.9 at 6.8 eV.", "The mean index rises by 0.2148 from 656 to 486 nm, for an Abbe number of 6.3, which doesn't count, since the crystal absorbs at or near those wavelengths.", "Sunlight (AM1.5G) offers 14.6 mA/cm² above the band gap of 2.00 eV, of which a film 500 nm thick on a mirror, with no reflection at its front, absorbs 8.5 by direct transitions. With only the radiative loss of a perfect absorber with that gap, a film's efficiency would be 13.2%. That is as uncertain as the absorption near the edge.", "The shift exceeds the gap that it corrects, so the strength of the absorption near the edge is uncertain.", "The remaining notes are on the crystal's structure and ground state.", "At its size, the gap in r²SCAN+rVV10 is typically 20 to 40% too narrow, by our tests, and can be under half the real one."]}, "run_times": {"this_property": ["HSE06 single point with band energies (12 atoms, 45 k-points, bands at 6 k-points): 43 s on 16 vCPUs (Intel Xeon).", "r²SCAN+rVV10 single point with independent-particle optics (12 atoms, 96 k-points, 48-point k-mesh for the optics, 146 bands, k·p interpolation between the k-points): 41 s on 16 vCPUs (Intel Xeon).", "r²SCAN+rVV10 single point with independent-particle optics (12 atoms, 96 k-points, 1 k-point for the optics, 30 empty bands): 30 s on 16 vCPUs (Intel Xeon).", "Together these used 30 vCPU-minutes."]}}